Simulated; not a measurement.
{"formula": "Ca7H12Br2", "space_group": "P-6", "property": "band gap", "method": {"name": "HSE06, without phonons or spin–orbit coupling, but for the values that name the coupling", "program": "dft"}, "notes": ["HSE06's band edges were sought on its k-mesh, at points where the ground state's bands lie at or near their edges, and where its own levels pointed to a narrower gap. So a place that symmetry doesn't fix is usually taken from those bands, and is only rough.", "Coordinates of k are in the reciprocal axes of the conventional cell."], "values": {"band_gap_eV": 4.66, "gap_type": "indirect", "valence_top_at": "M", "conduction_bottom_at": "H", "least_direct_gap_eV": 4.92, "least_direct_gap_at": "near k = (0.2, 0.07, 0)", "band_gap_with_spin_orbit_eV": 4.65}, "structure": {"cell": {"a": 9.412, "c": 3.733}, "sites": [["Ca", "1a", 0, 0, 0], ["Ca", "3j", 0.4062, 0.0973, 0], ["Ca", "3k", 0.1071, 0.7179, 0.5], ["H", "3j", 0.1187, 0.2726, 0], ["H", "3j", 0.4213, 0.362, 0], ["H", "3k", 0.0481, 0.4375, 0.5], ["H", "3k", 0.2123, 0.1108, 0.5], ["Br", "1c", "1/3", "2/3", 0], ["Br", "1f", "2/3", "1/3", 0.5]], "relaxed_in": "r²SCAN", "starting_structure": "a guess, made by putting other elements into another crystal's structure, and relaxing or resizing it with learned potentials"}, "ground_state": {"method": "r²SCAN", "program": "dft", "energy_above_hull_meV_per_atom": 7, "band_gap_eV": 4.09, "magnetic_order": "none"}, "notes_on_the_results": {"notes": ["The gap with spin–orbit coupling is HSE06's, less the 0.01 eV that the coupling takes from the gap in r²SCAN on this structure."], "on_the_method": {"known_error": "In our tests on ten ionic halides to which it gave 4 to 6 eV, HSE06 was 1.1 to 2.6 eV narrower than the measured band gap."}}, "run_times": {"this_property": ["HSE06 single point with band energies (21 atoms, 20 k-points, bands at 7 k-points): 35 s on 16 vCPUs (Intel Xeon).", "r²SCAN+SOC single point with band energies (21 atoms, 54 k-points, with a search for the band edges over many further k-points): 33 s on 16 vCPUs (Intel Xeon).", "Together these used 18 vCPU-minutes.", "Of these, the runs added for a study of the band edges with spin–orbit coupling (methods run: r²SCAN+SOC) used 8.8 vCPU-minutes.", "A calculation may also rest on runs that weren't added for it."]}}